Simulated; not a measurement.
{"formula": "TaV", "space_group": "Cmcm", "property": "Bader charges", "method": {"name": "r²SCAN, with Bader's analysis of the density", "program": "our DFT code", "known_error": "In our tests on over 100 crystals, our DFT code's and VASP's mean charges of an element differed by 0.01 e in the median, and by about 0.3 e at most, in perchlorates, where our DFT code's match a calculation with all the electrons."}, "notes": ["Sites are numbered by element in the order of the structure's list, and are given only where an element's atoms differ by 0.05 e or more.", "A Bader charge is not an oxidation state: in a salt it's usually smaller, and in an alloy it also counts how the atoms share the space.", "Our own script averages the atoms' charges, and gives any maximum of the density on a bond between two like atoms of a non-metal or metalloid to those atoms.", "Electrons between the atoms, as in an electride, count as an atom's unless the density has a maximum there.", "The values leave out spin–orbit coupling."], "structure": {"cell": {"a": 5.114, "b": 9.035, "c": 8.226}, "sites": [["Ta", "4c", 0, 0.1732, 0.25], ["Ta", "8f", 0, 0.3348, 0.5617], ["V", "4a", 0, 0, 0], ["V", "8g", 0.2486, 0.4181, 0.25]], "relaxed_in": "r²SCAN", "starting_structure": "a calculated one from the Open Quantum Materials Database"}, "values": {"mean_charges_e": {"Ta": -0.06, "V": 0.06}, "charges_of_unlike_sites_e": {"Ta1": -0.84, "Ta2": 0.33, "V1": 0.0, "V2": 0.09}, "mean_basin_volumes_Å3": {"Ta": 18.6, "V": 13.1}}, "ground_state": {"method": "r²SCAN", "program": "our DFT code", "energy_above_hull_meV_per_atom": 40, "magnetic_order": "none"}, "notes_on_the_results": {"notes": ["The remaining notes are on the crystal's structure and ground state.", "Another structure of this formula, one from OQMD in space group P6_3/mmc, lies 17 meV per atom below the crystal."]}, "run_times": {"this_property": ["Our DFT code, r²SCAN single point with Bader charges (12 atoms, 500 k-points): 42 s on 16 vCPUs (Intel Xeon)."]}}